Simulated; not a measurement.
{"formula": "Ca8PdIn2", "space_group": "C2/m", "property": "Bader charges", "method": {"name": "r²SCAN, with Bader's analysis of the density", "program": "our DFT code", "known_error": "In our tests on over 100 crystals, our DFT code's and VASP's mean charges of an element differed by 0.01 e in the median, and by about 0.3 e at most, in perchlorates, where our DFT code's match a calculation with all the electrons."}, "notes": ["Sites are numbered by element in the order of the structure's list, and are given only where an element's atoms differ by 0.05 e or more.", "A Bader charge is not an oxidation state: in a salt it's usually smaller, and in an alloy it also counts how the atoms share the space.", "Our own script averages the atoms' charges, and gives any maximum of the density on a bond between two like atoms of a non-metal or metalloid to those atoms.", "Electrons between the atoms, as in an electride, count as an atom's unless the density has a maximum there."], "values": {"mean_charges_e": {"Ca": 1.18, "Pd": -3.42, "In": -3.03}, "charges_of_unlike_sites_e": {"Ca1": 1.13, "Ca2": 1.22, "Ca3": 1.2, "Ca4": 1.18}, "mean_basin_volumes_Å3": {"Ca": 19.0, "Pd": 65.1, "In": 67.1}}, "structure": {"cell": {"a": 18.701, "b": 5.446, "c": 7.278, "beta": 108.46}, "sites": [["Ca", "4i", 0.0962, 0, 0.4268], ["Ca", "4i", 0.1521, 0, 0.9518], ["Ca", "4i", 0.2936, 0, 0.7104], ["Ca", "4i", 0.4782, 0, 0.2117], ["Pd", "2a", 0, 0, 0], ["In", "4i", 0.3188, 0, 0.2929]], "relaxed_in": "r²SCAN", "starting_structure": "a calculated one from the Alexandria database"}, "ground_state": {"method": "r²SCAN", "program": "our DFT code", "energy_above_hull_meV_per_atom": 46, "magnetic_order": "none"}, "run_times": {"this_property": ["Our DFT code, r²SCAN single point with Bader charges (11 atoms, 240 k-points): 15 s on 16 vCPUs (AMD EPYC)."]}}